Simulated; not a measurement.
{"title": "H₂O breaking the Si–O back bond of (*O)₂Si(OH)₂, with a second H₂O as the proton's relay, on amorphous SiO₂ with 4.1 OH per nm² (after 1 H₂O), at site 1", "sort": "cleavage of a back bond", "process": "chemical etching, by neutral molecules or atoms in a vacuum, with no ions, light or solvent", "equation": "(*O)₂Si(OH)₂ + H₂O(g) + H₂O(g) → (*O)Si(OH)₃ + *OH + H₂O(g)", "notation": "A star marks an atom that is bound to the rest of the solid, a dot a dangling bond, and (g) one molecule or atom in the gas.", "surface": "amorphous SiO₂ with 4.1 OH per nm². The surface had already been through (*O)₃Si(OH) + H₂O(g) → (*O)₂Si(OH)₂ + *OH. Each earlier step gave the lowest such product that a search found, whatever its barrier. The values are those of this slab's site 1 alone, and a glass's other sites can differ widely, even with the same formula.", "molecules": ["H₂O, water"], "series": [{"series": "A molecule breaks one of a surface atom's bonds (the etchant: H₂O; the surface: amorphous SiO₂ with 4.1 OH per nm²; the site: 1; the bond: to *O (a back bond); the atom's end groups: (OH)₂; the atom's bonds to the solid: 2; the earlier steps: 1 × H₂O)", "what_changes": "the proton's relay", "here": "H₂O"}, {"series": "A molecule breaks one of a surface atom's bonds (the etchant: H₂O; the proton's relay: H₂O; the atom's end groups: (OH)₂; the atom's bonds to the solid: 2; the earlier steps: 1 × H₂O; the kind of bond: one to the solid)", "what_changes": "the surface and its site, and where an atom has unlike bonds the one that breaks", "here": "amorphous SiO₂ with 4.1 OH per nm²; site 1; (*O)₂Si(OH)₂; bond to *O (a back bond)"}, {"series": "A molecule breaks one of a surface atom's bonds (the etchant: H₂O; the proton's relay: H₂O; the surface: amorphous SiO₂ with 4.1 OH per nm²; the site: 1; the atom's end groups at first: (OH); the kind of bond: one to the solid; the earlier steps' gas: H₂O)", "what_changes": "the number of earlier steps on that atom", "here": "1, (*O)₂Si(OH)₂, bond to *O (a back bond)"}], "method": {"slab": "The slab was cut from a glass that the learned potential PET-MAD-S 1.6 quenched from the melt, and that r²SCAN+rVV10 relaxed to zero stress. Its lower part is held, and the cut bonds there are capped with H or OH. That potential chose which silanols to condense, and annealed the top, and r²SCAN+rVV10 then chose among several forms. For this record DFT relaxed all but the 34 held atoms of the slab's 104 (Si₂₉H₁₄O₆₁), in a periodic cell of 12.05 by 12.04 Å at 91° (1.45 nm²) that is 27.5 Å high. The cell's sides and the held atoms' places were set beforehand, with our DFT code, another plane-wave PAW code.", "dft": "Plane-wave PAW DFT in VASP 6.6.1, with a cutoff of 500 eV, the Γ point alone, Gaussian smearing of 0.01 eV and a dipole correction. Each gas is one molecule in a box, at the same cutoff. The PAW datasets are VASP's H_GW, O_GW_new and Si, whose projectors are applied in real space on slabs. Structures were converged on r²SCAN+rVV10's own forces, to 0.03 eV/Å unless a doubt says otherwise, by our optimiser, in which a learned potential only chooses the next point. Each energy is then a single point from a fresh start, with its total moment held at a whole number. Where a closed shell on a slab had orbitals that polarise easily, or a narrow gap, a start with opposed moments was tried too, and a triplet if that won, if the gap was narrow or, in r²SCAN+rVV10, if one atom had filled and empty levels close together. A molecule with a small gap was tried at other total moments. Other methods began from r²SCAN+rVV10's moments, and on a slab kept an open shell's total. The lowest state is given, and that search can miss a lower one. The values in HSE06-D3(BJ), rev-vdW-DF2 and RPBE are such single points on r²SCAN+rVV10's structures, and not those methods' own minima or saddles. RPBE has no dispersion term, so can put a state that dispersion binds, as it does a large adsorbed molecule, far too high. Short launches in RPBE start each run, seed its spins, and print the charges of r²SCAN+rVV10's orbitals, which they then hold still. Their energies and forces, of which VASP can warn, aren't used. HSE06's exact exchange is on VASP's coarser grid (PRECFOCK = Fast), which by an estimate puts about 1% of such cases off by 0.02 to 0.05 eV, or over 10% of a small value.", "search": "Paths were searched with the potential PET-MAD (PET-MAD-S 1.6, learned from r²SCAN without spin), with D3(BJ) added. From 2 choices of reacting atoms it relaxed 179 poses with the bonds half made, tried to climb from 30 of them to saddles, and drove the bonds from 16 other starts, and found 38 paths, repeats included. 7 of the lowest paths were then tried in DFT. The record gives one that runs downhill from the gas if there is one, and otherwise the lowest, preferring those without side reactions. Each saddle has a negative curvature in DFT, and was followed down on both sides. A lower path, or another reaction altogether, may exist. Any barrier between the gas and the path's start wasn't searched for in DFT. Beside those counts, a second search from 40 new starts, with another learned potential, offered DFT two further paths. The path that is given came from it. The lowest product was also sought by a second search, from new starts. Adsorbed forms were then sought again, by 236 relaxations on PET-MAD, this time also keeping those in which a proton passes to a base. DFT relaxed none of the new forms.", "clusters": "A value “on a cluster” is the slab's in HSE06-D3(BJ), plus the named method's less HSE06-D3(BJ)'s on H10O6Si2, which is cut from each structure around the reacting atoms, with H on its 4 cut bonds. A gas is its own cluster. Those runs are PySCF's, all-electron and scalar-relativistic (X2C), with density fitting and no counterpoise correction. The functionals are in x2c-TZVPPall with added diffuse functions, and the VV10 and rVV10 terms are evaluated on densities that were converged without them. CCSD(T) is on restricted Hartree–Fock orbitals in x2c-TZVPPall, with a frozen core, and without the empty natural orbitals that MP2 and HSE06 hardly fill. MP2 adds those orbitals and the step to x2c-QZVPPall with diffuse functions, without extrapolating. Whatever the cluster leaves out, such as most of a molecule's binding by dispersion, stays the hybrid's. As a test of the cut, the change from r²SCAN+rVV10 to HSE06-D3(BJ) in the barrier differs by 0.04 eV between cluster and slab, or 3% of that value. In six steps of deposition, ωB97M-V's values on a cluster lay a mean 0.07 eV (6%) from its values on the whole slab in our DFT code, mostly binding more, and 0.19 eV (25%) for one adsorption.", "zero_point_terms": "They are harmonic, from the vibrations of 14 atoms at and around the reacting bonds, with all the others held. DFT's are from central differences of 0.03 Å, which soften the turning of an X–H, so that a free H₂'s or HF's reads up to about 200i cm⁻¹. "}, "known_errors": ["Where 17 saddles from the same search were set against experiments, mostly for small molecules on silicon and metals, r²SCAN+rVV10's energy from the gas was off by 0.38 eV on average (70% of their mean size), and too low in 16. Against seven measured activation energies of eliminations from silanes, halodisilanes and germanes in the gas, r²SCAN+rVV10 with zero-point terms was off by 0.18 eV on average (8%), and missed our mark on the changes between like reactions (0.28 eV off, or about 100% of their mean size). On those molecules ωB97M-V (7%) and CCSD(T) (5%) met our marks. The highest step of one atom's removal didn't predict the measured activation energies of eight whole etches of Si and SiO₂, and missed our mark. Three of those, all by halogens or their atoms, had a stage for which no path to a stable product was found, and the other five were off by 0.8 eV on average (about 80%). These checks, and any counts of repeated searches, are from calculations in our DFT code, another code. The quickest 26 of 28 steps that were searched afresh in both codes had the same sort of outcome, though in one a search found only a part of the path. Their r²SCAN+rVV10 barriers and other energies differed by a mean 0.018 eV (under 2%), and by at most 0.05 eV but for two reaction energies (0.13 and 0.28 eV), whose searches probably found different products. The other 2 weren't compared.", "In a random 44 steps with a whole barrier, a harder search from another seed moved that by a mean 0.04 eV (3%), and lowered no highest saddle by over 0.05 eV, but in two it found only a barrier 0.3 or 0.5 eV (5 or 48%) higher. Of eight with a partial or stray path, it lowered one by 1.05 eV (75% of those barriers' mean). Of 11 with no barrier, it gave a saddle in one. ", "Energies are electronic ones, extrapolated to no smearing, with no zero-point, thermal or entropy terms and no spin–orbit coupling. They hold for this slab and coverage, and the slab's size wasn't varied for this case.", "A lower adsorbed form may still lie nearby. ", "A surface that earlier steps prepared may not be in its lowest form. "], "doubts": ["This is one patch of 1.5 nm² of one glass, whose sites differ from each other and from other patches'. It has strained small rings, and hollows about 5 Å deep.", "Some of these results are doubtful; see the notes after them."], "reacting_bonds": {"mechanism_searched": "The reacting Si atom gains OH, and the O atom from which it parts gains H. The proton goes by way of a second H₂O, which takes it and gives up one of its own.", "site_and_mechanism": "by a relay", "bonds_to_form": ["Si74–O105", "O108–H106", "O63–H109"], "bonds_to_break": ["O105–H106", "O108–H109", "Si74–O63"]}, "outcome": "One saddle was found on the path.", "values": [{"quantity": "barrier", "definition": "The energy of the saddle less that of the adsorbed complex. The path itself starts 0.16 eV above the latter, and no barrier between those two was calculated.", "eV": {"r²SCAN+rVV10": 1.38, "CCSD(T) on a cluster": 1.54, "HSE06-D3(BJ)": 1.51, "rev-vdW-DF2": 1.36, "RPBE": 1.71, "ωB97M-V on a cluster": 1.44}, "agreement": "The slab's 3 methods with dispersion span 0.15 eV, or 11% of r²SCAN+rVV10's value.", "zero_point_term_to_add_eV": {"r²SCAN+rVV10": -0.02}}, {"quantity": "saddle's energy from the gas", "definition": "The energy of the saddle less that of the reactants apart. It's negative where the saddle lies below the gas's level.", "eV": {"r²SCAN+rVV10": -0.07, "HSE06-D3(BJ)": 0.14, "rev-vdW-DF2": -0.02, "RPBE": 1.03, "ωB97M-V on a cluster": 0.12}, "zero_point_term_to_add_eV": {"r²SCAN+rVV10": 0.2}}, {"quantity": "reverse barrier", "definition": "The energy of the saddle less that of the path's end.", "eV": {"r²SCAN+rVV10": 0.85, "CCSD(T) on a cluster": 0.92, "HSE06-D3(BJ)": 0.86, "rev-vdW-DF2": 0.78, "RPBE": 1.14, "ωB97M-V on a cluster": 0.84}, "agreement": "The slab's 3 methods with dispersion span 0.08 eV, or 9% of r²SCAN+rVV10's value.", "zero_point_term_to_add_eV": {"r²SCAN+rVV10": 0.04}}, {"quantity": "adsorption energy", "definition": "The energy of the adsorbed complex less that of the reactants apart. It's negative where the gas binds, before it reacts. Only places near the reacting sites were searched.", "eV": {"r²SCAN+rVV10": -1.46, "CCSD(T) on a cluster": -1.29, "HSE06-D3(BJ)": -1.37, "rev-vdW-DF2": -1.38, "RPBE": -0.67, "ωB97M-V on a cluster": -1.32}, "agreement": "The slab's 3 methods with dispersion agree on the sign, and span 0.09 eV, or 6% of r²SCAN+rVV10's value. RPBE, without dispersion, has the same sign as r²SCAN+rVV10.", "zero_point_term_to_add_eV": {"r²SCAN+rVV10": 0.23}}, {"quantity": "reaction energy", "definition": "The energy of the products apart less that of the reactants apart. It's negative where the step releases energy. The surface after was relaxed from this path's end, and may not be in its lowest form.", "eV": {"r²SCAN+rVV10": -0.33, "CCSD(T) on a cluster": -0.2, "HSE06-D3(BJ)": -0.24, "rev-vdW-DF2": -0.29, "RPBE": -0.06, "ωB97M-V on a cluster": -0.23}, "agreement": "The slab's 3 methods with dispersion agree on the sign, and span 0.09 eV, or 27% of r²SCAN+rVV10's value. RPBE, without dispersion, has the same sign as r²SCAN+rVV10.", "zero_point_term_to_add_eV": {"r²SCAN+rVV10": 0.09}}, {"quantity": "reaction energy to the lowest product found", "definition": "The same equation's energy, to the lowest product found, which another step's search on this surface had reached, and DFT relaxed again here. No path to that product was calculated. This case's series take this value. Its route or site: by a relay. In it Si74 is bonded to O98, O63, O102 and O105; O77 is bonded to H109 and Si69; O105 is bonded to H107 and Si74; H109 is bonded to O77. r²SCAN+rVV10 chose that product, and in RPBE the record's other one is lower.", "eV": {"r²SCAN+rVV10": -0.51, "HSE06-D3(BJ)": -0.42, "rev-vdW-DF2": -0.42}}, {"quantity": "reaction energy before anything leaves", "definition": "The energy of the path's end less that of the reactants apart.", "eV": {"r²SCAN+rVV10": -0.92, "CCSD(T) on a cluster": -0.67, "HSE06-D3(BJ)": -0.72, "rev-vdW-DF2": -0.8, "RPBE": -0.11, "ωB97M-V on a cluster": -0.72}, "agreement": "The slab's 3 methods with dispersion agree on the sign, and span 0.20 eV, or 22% of r²SCAN+rVV10's value. RPBE, without dispersion, has the same sign as r²SCAN+rVV10.", "zero_point_term_to_add_eV": {"r²SCAN+rVV10": 0.17}}, {"quantity": "desorption energy of what leaves", "definition": "The energy of the products apart less that of the path's end. It includes the surface's relaxation afterwards, and no barrier to it was searched for. In r²SCAN+rVV10 its surface after the step lies 0.18 eV above the lowest product found, so a better way to the gas may need up to that much less.", "eV": {"r²SCAN+rVV10": 0.59, "CCSD(T) on a cluster": 0.47, "HSE06-D3(BJ)": 0.48, "rev-vdW-DF2": 0.51, "RPBE": 0.05, "ωB97M-V on a cluster": 0.49}, "agreement": "The slab's 3 methods with dispersion agree on the sign, and span 0.11 eV, or 19% of r²SCAN+rVV10's value. RPBE, without dispersion, has the same sign as r²SCAN+rVV10.", "zero_point_term_to_add_eV": {"r²SCAN+rVV10": -0.07}}], "rate_constants": {"about": "log₁₀ of rates in s⁻¹ over one saddle at one site, by harmonic transition-state theory. Each takes its method's energies, and r²SCAN+rVV10's quantum vibrations of the atoms that the zero-point terms cover, with those under 50 cm⁻¹ raised to that. The spread is that of the methods with dispersion. It isn't the whole error, since tunnelling, other paths, anharmonic motion and the other atoms' entropy are left out. None is given where a barrier is too low for the theory, or from a molecule that the method binds by under 3kT. They haven't been checked against measurements, and aren't rates of growth or etching.", "tables": [{"of": "From the adsorbed complex over the saddle. The molecule can desorb instead, so this doesn't rank gases by how readily they react.", "rates": [{"celsius": 25, "log10_per_second": {"r²SCAN+rVV10": -10.8, "CCSD(T) on a cluster": -13.4, "HSE06-D3(BJ)": -13.0, "rev-vdW-DF2": -10.4, "RPBE": -16.3, "ωB97M-V on a cluster": -11.8}, "spread_in_decades": 3.0}, {"celsius": 250, "log10_per_second": {"r²SCAN+rVV10": -0.9, "CCSD(T) on a cluster": -2.4, "HSE06-D3(BJ)": -2.1, "rev-vdW-DF2": -0.7, "RPBE": -4.0, "ωB97M-V on a cluster": -1.5}, "spread_in_decades": 1.7}, {"celsius": 600, "log10_per_second": {"r²SCAN+rVV10": 4.4, "CCSD(T) on a cluster": 3.5, "HSE06-D3(BJ)": 3.6, "rev-vdW-DF2": 4.5, "RPBE": 2.5, "ωB97M-V on a cluster": 4.0}, "spread_in_decades": 1.0}]}, {"of": "Backwards from the path's end over the saddle. The molecule can desorb instead, so this doesn't rank gases by how readily they react.", "rates": [{"celsius": 25, "log10_per_second": {"r²SCAN+rVV10": -3.2, "CCSD(T) on a cluster": -4.4, "HSE06-D3(BJ)": -3.4, "rev-vdW-DF2": -2.1, "RPBE": null, "ωB97M-V on a cluster": -3.1}, "spread_in_decades": 2.3}, {"celsius": 250, "log10_per_second": {"r²SCAN+rVV10": 3.0, "CCSD(T) on a cluster": 2.3, "HSE06-D3(BJ)": 2.9, "rev-vdW-DF2": 3.6, "RPBE": null, "ωB97M-V on a cluster": 3.1}, "spread_in_decades": 1.3}, {"celsius": 600, "log10_per_second": {"r²SCAN+rVV10": 6.2, "CCSD(T) on a cluster": 5.8, "HSE06-D3(BJ)": 6.2, "rev-vdW-DF2": 6.6, "RPBE": null, "ωB97M-V on a cluster": 6.3}, "spread_in_decades": 0.8}]}]}, "states": {"about": "All of these are r²SCAN+rVV10's, unless a key names another method. An atom's number is its place in the cell, and a bonded neighbour is any atom within about 1.3 times the sum of the covalent radii, which at a saddle can be a mere contact. Energies count from the surface before the step, with any arriving gas far away. An imaginary wavenumber is from DFT's curvature along a direction that the optimiser's model gave, so its size is roughly a lower limit. Stiff vibrations are the harmonic ones above 1300 cm⁻¹, of the atoms around the reacting bonds alone. A slab's gap and edges are those of the whole thin slab at its k-points, surface states and underside included, so they aren't the material's own. Where a molecule has no bound empty level, its LUMO is a state of its box. The dipole is the whole cell's, and is positive where its positive end is on top. Bader's charges are from VASP's smooth valence density, in basins that critic2 found, and in tests lay up to 0.23 e from those of our DFT code (about 6% of Si's, and 10% of H's). ", "in_order": [{"state": "the surface before the step", "is": "a minimum", "lengths_Å": {"Si74–O63": 1.63}, "stiff_vibrations_per_cm": [3512, 3830], "bonded_neighbours_Å": {"O63": "Si48 1.61, Si74 1.63", "Si74": "O77 1.61, O63 1.63, O98 1.63, O102 1.63"}, "bader_charges_e": {"O63": -1.63, "Si74": 3.24}, "gap_eV": {"r²SCAN+rVV10": 6.3, "HSE06-D3(BJ)": 7.39}, "band_edges_from_the_vacuum_eV": {"r²SCAN+rVV10": {"highest_filled": -8.05, "lowest_empty": -1.76}, "HSE06-D3(BJ)": {"highest_filled": -9.03, "lowest_empty": -1.64}}, "dipole_e_Å": -0.33, "angles_deg": {"Si74–O63–Si48": 131}}, {"state": "the first arriving gas", "is": "a molecule of H₂O", "lengths_Å": {"O105–H106": 0.96}, "stiff_vibrations_per_cm": [1629, 3778, 3882], "bonded_neighbours_Å": {"O105": "H106 0.96, H107 0.96", "H106": "O105 0.96"}, "bader_charges_e": {"O105": -1.25, "H106": 0.62}, "homo_lumo_gap_eV": {"r²SCAN+rVV10": 7.19, "HSE06-D3(BJ)": 7.95}}, {"state": "the second arriving gas", "is": "a molecule of H₂O", "lengths_Å": {"O108–H109": 0.96}, "stiff_vibrations_per_cm": [1629, 3778, 3882], "bonded_neighbours_Å": {"O108": "H109 0.96, H110 0.96", "H109": "O108 0.96"}, "bader_charges_e": {"O108": -1.25, "H109": 0.62}, "homo_lumo_gap_eV": {"r²SCAN+rVV10": 7.19, "HSE06-D3(BJ)": 7.95}}, {"state": "the adsorbed complex", "is": "a minimum off the path, the lowest that was found with the gas whole, which may lie at another site", "energy_eV": -1.46, "lengths_Å": {"O108–H106": 1.81, "O105–H106": 0.98, "O108–H109": 0.97, "O105–H99": 1.64, "O108–H101": 1.82}, "stiff_vibrations_per_cm": [1637, 1643, 3115, 3437, 3499, 3520, 3689, 3791], "bonded_neighbours_Å": {"H99": "O98 1.00", "H101": "O100 0.98", "O105": "H107 0.96, H106 0.98", "H106": "O105 0.98", "O108": "H109 0.97, H110 0.98", "H109": "O108 0.97"}, "bader_charges_e": {"H99": 0.7, "H101": 0.7, "O105": -1.28, "H106": 0.66, "O108": -1.33, "H109": 0.66, "sum over the atoms from the gas": 0.04}, "gap_eV": {"r²SCAN+rVV10": 6.09, "HSE06-D3(BJ)": 7.25}, "dipole_e_Å": -0.64}, {"state": "the path's start", "is": "a minimum", "energy_eV": -1.3, "lengths_Å": {"Si74–O105": 3.54, "O108–H106": 1.77, "O63–H109": 1.94, "O105–H106": 0.98, "O108–H109": 0.97, "Si74–O63": 1.65}}, {"state": "the saddle", "is": "a saddle", "energy_eV": -0.07, "lengths_Å": {"Si74–O105": 1.67, "O108–H106": 0.97, "O63–H109": 1.01, "O105–H106": 2.18, "O108–H109": 1.54, "Si74–O63": 2.25}, "angles_deg": {"H106–O105–Si74": 121, "O63–Si74–O105": 78, "O105–H106–O108": 120, "H109–O108–H106": 104, "O108–H109–O63": 162, "Si74–O63–H109": 109}, "stiff_vibrations_per_cm": [1575, 2803, 3579, 3606, 3755, 3788, 3806], "bonded_neighbours_Å": {"O63": "H109 1.01, Si48 1.62, Si74 2.25", "Si74": "O77 1.63, O98 1.66, O102 1.67, O105 1.67, O63 2.25", "O105": "H107 0.96, Si74 1.67", "H106": "O108 0.97", "O108": "H106 0.97, H110 0.97", "H109": "O63 1.01"}, "bader_charges_e": {"O63": -1.54, "Si74": 3.22, "O105": -1.44, "H106": 0.66, "O108": -1.29, "H109": 0.72}, "gap_eV": {"r²SCAN+rVV10": 6.0, "HSE06-D3(BJ)": 7.16}, "dipole_e_Å": -0.43}, {"state": "the path's end", "is": "a minimum", "energy_eV": -0.92, "lengths_Å": {"Si74–O105": 1.63, "O108–H106": 0.97, "O63–H109": 0.98, "O105–H106": 3.32, "O108–H109": 1.84, "Si74–O63": 3.23}, "stiff_vibrations_per_cm": [1663, 3510, 3584, 3655, 3722, 3760, 3862], "bonded_neighbours_Å": {"O63": "H109 0.98, Si48 1.60", "Si74": "O98 1.62, O77 1.62, O105 1.63, O102 1.64", "O105": "H107 0.97, Si74 1.63", "H106": "O108 0.97", "O108": "H110 0.97, H106 0.97", "H109": "O63 0.98"}, "bader_charges_e": {"O63": -1.52, "Si74": 3.23, "O105": -1.49, "H106": 0.64, "O108": -1.31, "H109": 0.72}, "gap_eV": {"r²SCAN+rVV10": 6.36, "HSE06-D3(BJ)": 7.49}, "dipole_e_Å": -0.53}, {"state": "the surface after the step", "is": "a minimum", "lengths_Å": {"Si74–O105": 1.63, "O63–H109": 0.98, "Si74–O63": 3.34}, "stiff_vibrations_per_cm": [3532, 3598, 3606, 3862], "bonded_neighbours_Å": {"O63": "H109 0.98, Si48 1.62", "Si74": "O98 1.62, O77 1.62, O105 1.63, O102 1.64", "O105": "H107 0.97, Si74 1.63", "H109": "O63 0.98"}, "bader_charges_e": {"O63": -1.49, "Si74": 3.23, "O105": -1.5, "H109": 0.68}, "gap_eV": {"r²SCAN+rVV10": 6.44, "HSE06-D3(BJ)": 7.57}, "band_edges_from_the_vacuum_eV": {"r²SCAN+rVV10": {"highest_filled": -8.38, "lowest_empty": -1.94}, "HSE06-D3(BJ)": {"highest_filled": -9.35, "lowest_empty": -1.78}}, "dipole_e_Å": -0.5}, {"state": "the leaving gas", "is": "a molecule of H₂O", "lengths_Å": {"O108–H106": 0.96}, "stiff_vibrations_per_cm": [1635, 3781, 3885], "bonded_neighbours_Å": {"H106": "O108 0.96", "O108": "H110 0.96, H106 0.96"}, "bader_charges_e": {"H106": 0.61, "O108": -1.24}, "homo_lumo_gap_eV": {"r²SCAN+rVV10": 7.2, "HSE06-D3(BJ)": 7.95}}]}, "structures": {"about": "Positions in Å of the reacting groups and the atoms that hold them, with the vacuum along +z. The minima and saddles are r²SCAN+rVV10's. The slab is periodic in its plane, so two bonded atoms may be printed a cell apart.", "the path's start": "Si48 7.52 2.49 12.00; O63 6.72 3.02 13.30; Si74 6.71 2.42 14.84; O77 6.31 0.87 14.79; O98 5.76 3.33 15.77; O102 8.22 2.48 15.47; O105 3.31 3.41 14.96; H106 3.54 4.11 14.31; H107 2.46 3.65 15.34; O108 4.75 5.09 13.47; H109 5.48 4.51 13.21; H110 4.58 5.68 12.72", "the saddle": "Si48 7.53 2.53 11.96; O63 6.61 3.17 13.12; Si74 6.42 2.33 15.20; O77 6.34 0.72 14.95; O98 6.44 3.01 16.71; O102 8.08 2.43 14.99; O105 4.85 2.81 14.88; H106 4.41 4.73 13.97; H107 4.43 2.33 14.16; O108 5.05 5.14 13.37; H109 6.00 3.98 13.03; H110 4.58 5.71 12.74", "the path's end": "Si48 7.51 2.57 11.97; O63 6.69 3.23 13.18; Si74 6.56 1.82 16.08; O77 6.38 0.79 14.84; O98 6.18 1.10 17.48; O102 8.14 2.20 16.25; O105 5.71 3.19 15.86; H106 5.40 6.14 14.38; H107 5.36 3.37 14.98; O108 5.15 5.37 13.86; H109 6.37 4.16 13.19; H110 4.62 5.73 13.13"}, "notes_on_the_results": {"doubts": ["One of the potential's lowest adsorbed complexes reacted as DFT relaxed it, by this step or another, so there may be a way with no barrier."]}, "run_times": ["search for the lowest product with the learned potential PET-MAD and D3(BJ), 3 runs (104 to 110 atoms): 766 to 996 s each on 16 vCPUs (AMD EPYC).", "relaxations with the learned potential PET-MAD and D3(BJ) (104 atoms): 776 s on 8 vCPUs (AMD EPYC).", "search for the step's paths with the learned potential PET-MAD and D3(BJ) (110 atoms): 5,867 s on 16 vCPUs (AMD EPYC).", "starts for a second search with the learned potential PET-MAD and D3(BJ) (110 atoms): 633 s on 8 vCPUs (Intel Xeon).", "searches for saddles and their ends with a learned potential, and not DFT (110 atoms): 99 s on one shared H100.", "single points on a second search's paths with the learned potential PET-MAD and D3(BJ) (110 atoms): 253 s on 4 vCPUs (AMD EPYC).", "first guesses at the step's saddles with the learned potential PET-MAD and D3(BJ) (107 atoms): 600 s on 16 vCPUs (AMD EPYC).", "relaxations with a learned potential, and not DFT (107 atoms): 62 s on one shared H100.", "checks of the proposed structures with the learned potential PET-MAD and D3(BJ) (107 atoms): 61 s on 8 vCPUs (AMD EPYC).", "search for adsorbed complexes with the learned potential PET-MAD and D3(BJ), 2 runs (110 atoms): 1,033 to 1,103 s each on 16 vCPUs (AMD EPYC).", "single points of a molecule or a capped cluster in HSE06-D3(BJ), ωB97M-V, r²SCAN+rVV10, in a triple-zeta basis, in PySCF, 7 runs (3 to 18 atoms): 10 to 131 s each on 8 vCPUs (AMD EPYC, Intel Xeon).", "CCSD(T) of a molecule or a capped cluster in a triple-zeta basis, with MP2 in a quadruple-zeta one, in PySCF, 3 runs (3 to 12 atoms): 6 to 140 s each on 8 vCPUs (AMD EPYC).", "CCSD(T) of a molecule or a capped cluster in a triple-zeta basis, with MP2 in a quadruple-zeta one, in PySCF, 4 runs (15 to 18 atoms): 179 to 565 s each on 16 vCPUs (AMD EPYC, Intel Xeon)."]}